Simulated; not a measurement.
{"formula": "MgGa2Te2Se2", "space_group": "C2", "property": "Raman spectrum", "method": {"name": "harmonic modes at Γ, from force constants by displacements in r²SCAN+rVV10, and Born charges and Raman tensors by perturbation theory in r²SCAN, with Placzek's formula for a powder's areas at 532 nm and 300 K, off resonance", "program": "The DFT code, with our own scripts for the modes, their symmetries and their areas", "known_error": "In our tests on 40 insulators, half of 110 measured Raman lines were met within 1.4%, and nine in ten within 7%; the line of largest area was the one that is measured strongest in 8 of 10 crystals (whose spectra we took from memory), and no efficiency was set against a measured one."}, "notes": ["Strongest means of largest area. Widths aren't calculated, and a narrow line may stand taller.", "Only a few kinds of bond are examined in naming a mode's motion, so it may also stretch others.", "Stability away from Γ wasn't calculated.", "The values leave out spin–orbit coupling.", "The remaining notes are on the crystal's structure and ground state.", "The gap in r²SCAN+rVV10 is typically 20 to 30% too narrow, by our tests.", "With spin–orbit coupling a gap in r²SCAN+rVV10 is usually too narrow, so it needn't be nearer the real one than the gap without."], "caution": "Some of these results are doubtful; see the notes after them.", "structure": {"cell": {"a": 8.324, "b": 11.135, "c": 5.902, "beta": 133.15}, "sites": [["Mg", "2a", 0, 0, 0], ["Ga", "2a", 0, 0.5105, 0], ["Ga", "2b", 0, 0.2707, 0.5], ["Te", "4c", 0.2234, 0.6514, 0.4845], ["Se", "4c", 0.2292, 0.379, 0.991]], "relaxed_in": "r²SCAN+rVV10", "starting_structure": "a calculated one, made by putting other elements into a structure from the Materials Project or the Crystallography Open Database and relaxing it with the learned potential PET-OMat"}, "values": {"lines_allowed_by_symmetry": 18, "strongest_line_cm-1": 102, "strongest_line_percent_of_area": 39, "strongest_line_efficiency_1e-9_per_cm_per_sr": 3900, "total_efficiency_1e-9_per_cm_per_sr": 10000, "lines": [{"frequency_cm-1": 62, "symmetry": "B", "area_percent_of_strongest": 13, "kinetic_energy_and_motion": "Te 59%, Se 21%"}, {"frequency_cm-1": 74, "symmetry": "B", "area_percent_of_strongest": 11, "kinetic_energy_and_motion": "Se 48%, Te 29%, Ga 18%"}, {"frequency_cm-1": 86, "symmetry": "B", "area_percent_of_strongest": 10, "kinetic_energy_and_motion": "Te 53%, Ga 32%"}, {"frequency_cm-1": 87, "symmetry": "A", "area_percent_of_strongest": 12, "kinetic_energy_and_motion": "Te 58%, Ga 21%"}, {"frequency_cm-1": 98, "symmetry": "B", "area_percent_of_strongest": 7, "kinetic_energy_and_motion": "Se 60%, Ga 34%"}, {"frequency_cm-1": 102, "symmetry": "A", "area_percent_of_strongest": 100, "kinetic_energy_and_motion": "Te 71%, Ga 22%"}, {"frequency_cm-1": 121, "symmetry": "A", "area_percent_of_strongest": 54, "kinetic_energy_and_motion": "Se 81%"}, {"frequency_cm-1": 154, "symmetry": "A", "area_percent_of_strongest": 27, "kinetic_energy_and_motion": "Se 53%, Te 37%"}, {"frequency_cm-1": 167, "symmetry": "A", "area_percent_of_strongest": 12, "kinetic_energy_and_motion": "Te 61%, Se 29%"}, {"frequency_cm-1": 205, "symmetry": "A", "area_percent_of_strongest": 3, "kinetic_energy_and_motion": "Ga 47%, Se 46%; stretches Ga–Se"}, {"frequency_cm-1": 205, "symmetry": "B", "area_percent_of_strongest": 2, "kinetic_energy_and_motion": "Ga 66%, Te 33%"}, {"frequency_cm-1": 222, "symmetry": "B", "area_percent_of_strongest": "<1", "kinetic_energy_and_motion": "Ga 55%, Se 21%, Te 18%"}, {"frequency_cm-1": 226, "symmetry": "B", "area_percent_of_strongest": "<1", "kinetic_energy_and_motion": "Ga 66%, Se 24%; stretches Ga–Se"}, {"frequency_cm-1": 233, "symmetry": "A", "area_percent_of_strongest": "<1", "kinetic_energy_and_motion": "Ga 54%, Se 38%; stretches Ga–Se"}, {"frequency_cm-1": 236, "symmetry": "B", "area_percent_of_strongest": "<1", "kinetic_energy_and_motion": "Mg 67%, Ga 16%"}, {"frequency_cm-1": 238, "symmetry": "B", "area_percent_of_strongest": 1, "kinetic_energy_and_motion": "Ga 53%, Se 33%; stretches Ga–Se"}, {"frequency_cm-1": 265, "symmetry": "A", "area_percent_of_strongest": 1, "kinetic_energy_and_motion": "Mg 77%; stretches Mg–Se"}, {"frequency_cm-1": 274, "symmetry": "B", "area_percent_of_strongest": "<1", "kinetic_energy_and_motion": "Mg 83%; stretches Mg–Se"}], "optical_modes_by_where_symmetry_allows_them": {"Raman and infrared": "8A + 10B"}, "mean_electronic_permittivity": 6.87}, "ground_state": {"method": "r²SCAN+rVV10", "program": "dft", "energy_above_hull_meV_per_atom": 36, "magnetic_order": "none"}, "notes_on_the_results": {"notes": ["In the vibration at 102 cm⁻¹, with the largest move of an atom taken as 0.1 Å, the first-order changes of length include +0.01 to +0.02 Å for Ga–Se (2.43 to 2.44 Å long), +0.01 to +0.02 Å for Ga–Te (2.61 Å long) and +0.04 Å for Mg–Te (2.80 Å long).", "For the three strongest lines, the sites with at least 15% of the kinetic energy are: Te (71%) and Ga2 (18%) in the A line at 102 cm⁻¹; Se (81%) in the A line at 121 cm⁻¹; Se (53%) and Te (37%) in the A line at 154 cm⁻¹. An element's sites are numbered in the structure's order.", "With a least direct gap of only 2.01 eV in r²SCAN+rVV10, the Raman strengths are rough, and in our test a gap of 1.2 eV gave ZnO the wrong strongest line. They grow fast as a gap narrows, so any error in the gap shows in them, and a laser of 2.33 eV that is near the real gap, or above it, gives other strengths, by resonance.", "Polar modes are given at their transverse frequencies, with only the Raman area that is scattered within about 15 cm⁻¹ of those. Their longitudinal and oblique waves scatter at other frequencies, up to 299 cm⁻¹, and are left out of the lines, the total and the shares."]}, "run_times": {"this_property": ["r²SCAN+rVV10 finite-difference Γ-point phonons with their ground state (7 atoms, 75 k-points): 2.6 min on 4 vCPUs (Intel Xeon 6975P-C).", "r²SCAN DFPT permittivity and Born charges with their ground state (7 atoms, 75 k-points, further k-points of its own for the field's response): 2.7 min on 4 vCPUs (Intel Xeon 6975P-C).", "r²SCAN DFPT Raman tensors and χ⁽²⁾ with their ground state (7 atoms, 4×4×4 k-mesh, 324-point k-mesh for the density and further k-points of its own for the field's response): 11 min on 16 vCPUs (Intel Xeon).", "Together these used 3.4 vCPU-hours."]}}